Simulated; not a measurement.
{"formula": "Zr2Au", "space_group": "C2/m", "property": "orbital make-up of the electronic states", "method": {"name": "r²SCAN, with Löwdin's projections of the states", "program": "our DFT code", "known_error": "In our tests on 61 crystals, our DFT code and VASP agreed within 0.05 eV on a centre and 1 point on a share nine times in ten, but another choice of orbitals often changes a share by 10 to 60% of itself, and typically moves a centre by 0.1 eV, or by 0.3 for an early metal's d and 0.7 for a metal's p."}, "notes": ["Our DFT code projects the states on free atoms' orbitals, made orthogonal by Löwdin's method, and our own script averages over energy, so counts and shares are approximate.", "A shell's centre is the mean energy of the middle 80% of its filled states, over all its element's atoms, and its marks are the means around their 10% and 90% points. Its count includes its share of the bonds, so a formally empty shell has one too.", "Energies are from the Fermi level, and states are counted down to −12 eV, or −17 for Zr 4d. A shell may have gaps between its marks, so its centre is a mean and needn't be a level. Weight in a distant band can pull a mark far out, and the centre too.", "Densities of states are of both spins, and are converged to about 5%, except beside narrow peaks and in dips. Those at the Fermi level are averaged over about 0.1 eV, so beside a steep edge they take in its tail.", "The rest of the states lies in shells that aren't named, such as most elements' outer s, or in no orbital, as between the atoms. Most metals' empty p shells aren't projected on, so their neighbours' counts and shares take in part of that weight.", "These states are calculated without spin–orbit coupling, which would split Au 5d."], "structure": {"cell": {"a": 11.86, "b": 3.274, "c": 6.718, "beta": 104.63}, "sites": [["Zr", "4i", 0.1508, 0, 0.0641], ["Zr", "4i", 0.1677, 0, 0.5996], ["Au", "4i", 0.4827, 0, 0.7171]], "relaxed_in": "r²SCAN", "starting_structure": "a calculated one from the Alexandria database"}, "values": {"filled_shells": {"Zr 4d": {"electrons_per_atom": 3.1, "centre_eV": -1.69, "lower_mark_eV": -5.1, "upper_mark_eV": -0.5}, "Au 5d": {"electrons_per_atom": 9.5, "centre_eV": -5.32, "lower_mark_eV": -6.1, "upper_mark_eV": -4.0}}, "states_at_the_fermi_level_per_eV_per_atom": 0.47, "mean_states_per_eV_per_atom_in_ranges_from_the_fermi_level": {"−1.5 to 0 eV": 1.02, "−0.3 to 0 eV": 0.46, "0 to 0.3 eV": 0.6, "0 to 1.5 eV": 1.04}, "shares_at_the_fermi_level_percent": {"Zr 4d": 65, "Au 5d": 4, "the rest": 31}, "states_at_the_fermi_level_per_eV_per_atom_of_its_element": {"Zr 4d": 0.46, "Au 5d": 0.049}}, "ground_state": {"method": "r²SCAN", "program": "our DFT code", "energy_above_hull_meV_per_atom": 0, "magnetic_order": "none"}, "notes_on_the_results": {"notes": ["Within 1.5 eV of the Fermi level the density of states, per eV and atom and averaged over about 0.1 eV, is highest (1.75) at +1.40 eV. Within 1.5 eV of the Fermi level it is lowest (0.46) at −0.20 eV."]}, "run_times": {"this_property": ["Our DFT code, r²SCAN single point with density of states (6 atoms, 726 k-points, 4,410-point k-mesh for the density of states): 47 s on 16 vCPUs (AMD EPYC)."]}}